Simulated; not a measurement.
{"step": "CCCHCHCHCO* → CHCHCHCC* + CO*", "face": "Ir(100)", "about": "Part of a network of reactions for the thermal atomic layer deposition of Ir on itself. The slab was cut from the crystal at rev-vdW-DF2's lattice (a = 3.859 Å), and is 7.7 Å thick, with its lowest 60% of atoms held. In rev-vdW-DF2 its surface energy is 22% above that of the lowest face that was tried, (111). In rev-vdW-DF2's tests of this slab with Cl, CO and an adatom, a finer k-mesh than the energies' moved an energy of adsorption by up to 0.009 eV (0.5%), a wider cell (where the site was the same) by 0.02 eV (0.9%), and more held layers by 0.06 eV (3.3%), where the percentages are of those energies' mean size. This face is as it was cut. A real clean Ir(100) takes on a denser, nearly hexagonal top layer, which many adsorbates undo, and which wasn't calculated.", "method": "Plane-wave PAW DFT in our DFT code. rev-vdW-DF2 made the structures and vibrations, from starts that learned potentials proposed, and r²SCAN+rVV10, optB88-vdW and RPBE are single points on those structures. optB88-vdW is close kin to rev-vdW-DF2, so their agreement shows little, and RPBE has no dispersion, so it binds large fragments too weakly. A star marks what is adsorbed. Each fragment is alone in its cell on a clean face, where a film that grows is crowded and rough. Energies are electronic, with no zero-point energy unless they say so. The slab is Ir80, with its lowest 48 atoms held, in a cell of 1.19 nm² by 25 Å, with a dipole correction. Its k-mesh is 2×2 shifted for structures and 3×3 shifted for energies, which are extrapolated from a Gaussian smearing of 0.2 eV. Each energy had a search for lower electronic states. rev-vdW-DF2's also tested for a magnet, and the other methods have spin only where it found one. Wavenumbers are with the slab held still, so by the reduced mass the stretch of a bond to one of its atoms is too low, by up to about half where that atom is much the lighter. Reactants and products are each at their lowest found, and apart, from runs that aren't among those timed here. Atoms count as bonded within 1.22 times the sum of their covalent radii plus 0.1 Å, and hollows of different stacking aren't told apart.", "search": "The learned potential PET-MAD began 18 scans and 40 guesses with the bonds half made, and refined the lowest, which it also tried at 24 other places. Another learned potential climbed from 32 copies of the lowest tops. DFT tried 2 of the lowest paths, and a lower one may exist. Moves between sites and conformers are taken to be faster than the step. One calculator jumped between all these structures, which is the likely cause of any warning on its trajectory's energy.", "known_errors": ["Against 15 barriers of small molecules on Ru, Rh, Ir and NiAl, derived from measurements (three are those of functionals that match molecular beams, one of them RPBE), the mean absolute error was 0.41 eV (46% of the mean size) in rev-vdW-DF2, 0.50 (55%) in r²SCAN+rVV10, 0.35 (39%) in optB88-vdW and 0.16 (18%) in RPBE. On average rev-vdW-DF2 put the 7 from the gas 0.56 eV (77%) too low, the 5 splittings on the surface 0.29 eV (31%) too low and the 3 recombinations 0.28 eV (22%) too high. In rev-vdW-DF2, 29 differences between them of over 0.2 eV (0.87 on average) were 58% off, and 86% had the right sign. So rev-vdW-DF2 missed our pass mark (0.2 eV and 25%, with differences under 50% off and 85% right in sign). RPBE met it. Trends between faces are barely tested. No measured case had a halogen, a precursor or a large ligand, or was on Mo or a silicide.", "A random 162 steps were searched again on PET-MAD alone, about three times as hard and from another seed. In rev-vdW-DF2 its top was over 0.1 eV lower (about 14% of a typical barrier) in 24, and that much higher in 11. Only 10 of the lower ones were converged saddles that lead to the products, and those were at most 0.5 eV lower.", "As a test of the program alone, VASP made r²SCAN+rVV10 single points on the same structures for 1099 steps of smaller fragments without spin. Its barriers differed from our DFT code's by a mean 0.004 eV (0.6% of their mean size), and by at most 0.03."], "outcome": "The top is a saddle that was converged on DFT's forces, with a negative curvature along its mode. DFT relaxations from its two sides gave the structures before and after it. Those could stop at 0.05 eV/Å, so either may be a shelf and no true minimum.", "top_above_the_reactants_eV": {"rev-vdW-DF2": 0.41, "r²SCAN+rVV10": 0.42, "optB88-vdW": 0.36, "RPBE": 0.1, "range": "0.32 eV, 99% of their mean size (0.06 eV without RPBE)"}, "reaction_energy_eV": {"rev-vdW-DF2": -0.94, "r²SCAN+rVV10": -1.02, "optB88-vdW": -1.04, "RPBE": -1.36, "range": "0.42 eV, 39% of their mean size (0.10 eV without RPBE)", "signs": "agree"}, "rates": {"about": "By transition-state theory, at kT/h over the highest in free energy of the top and the two sides, with no tunnelling, diffusion or count of equivalent paths. Where two fragments meet, a constant is per site, and is to be multiplied by both coverages. The adsorbate's atoms vibrate harmonically on a rigid slab, with imaginary modes and those under 50 cm⁻¹ raised to that, which understates the entropy of what is loosely bound.", "°C": [200, 300, 400], "forward": {"rev-vdW-DF2_zero_point_change_to_the_top_eV": -0.04, "rev-vdW-DF2_prefactor_over_the_top_at_300_°C_per_s": "5.6e+13", "log10_rate_constant_per_s": {"rev-vdW-DF2": [9.7, 10.5, 11.1], "r²SCAN+rVV10": [9.6, 10.4, 11.0], "optB88-vdW": [10.2, 10.9, 11.4], "RPBE": [13.0, 13.1, 13.1], "range": [3.4, 2.7, 2.1], "range_without_RPBE": [0.6, 0.5, 0.4]}}, "backward": {"rev-vdW-DF2_zero_point_change_to_the_top_eV": -0.01, "rev-vdW-DF2_prefactor_over_the_top_at_300_°C_per_s": "1.6e+12", "log10_rate_constant_per_s": {"rev-vdW-DF2": [-2.1, 0.4, 2.2], "r²SCAN+rVV10": [-3.0, -0.4, 1.5], "optB88-vdW": [-2.6, 0.0, 1.8], "RPBE": [-3.2, -0.7, 1.2], "range": [1.1, 1.1, 1.0], "range_without_RPBE": [0.9, 0.8, 0.7]}}}, "in_rev-vdW-DF2": {"apart": {"CCCHCHCHCO*": "C to 2 Ir (×3); C to 1 Ir (×3); O to 2 Ir", "CHCHCHCC*": "C to 2 Ir (×3); C to 1 Ir (×2)", "CO*": "C to 1 Ir"}, "along_the_path": {"before": {"eV_against_the_top_on_the_structures_mesh": -0.12, "parting_C7–C9_Å": 1.5, "bonded": "C to 2 Ir (×2); C to 1 Ir (×4)"}, "top": {"eV_against_the_top_on_the_structures_mesh": 0.0, "parting_C7–C9_Å": 1.72, "bonded": "C to 2 Ir (×3); C to 1 Ir (×3)"}, "after": {"eV_against_the_top_on_the_structures_mesh": -1.17, "parting_C7–C9_Å": 2.88, "bonded": "C to 2 Ir (×4); C to 1 Ir (×2)"}}, "at_the_top": {"bonds_to_the_slab_Å": {"C1–Ir(s)": [1.98, 2.0], "C2–Ir(s)": [2.03, 2.17], "C3–Ir(s)": [2.17], "C5–Ir(s)": [2.26], "C7–Ir(s)": [2.18, 2.25], "C9–Ir(s)": [1.89]}, "own_bonds_Å": {"C1–C2": 1.43, "C2–C3": 1.44, "C3–C5": 1.47, "C5–C7": 1.45, "C7–C9": 1.72, "C9–O10": 1.18}, "bader_charge_e": -0.73, "bader_charges_e": {"C1": -0.29, "C2": -0.24, "C3": -0.05, "C5": -0.05, "C7": -0.21, "C9": 0.93, "O10": -1.06}, "work_function_eV": {"clean": 5.81, "with_it": 5.33}, "d_band_centre_of_the_bonded_atoms_when_clean_eV": -2.02, "largest_move_of_a_slab_atom_Å": 0.23, "wavenumbers_cm-1": "328i 68 151 181 285 335 367 387 427 443 474 486 512 583 599 718 821 863 894 940 1038 1173 1205 1251 1359 1377 1844 3032 3040 3049", "structure_Å": "C1 0.00 0.00 1.19; C2 -0.04 1.39 1.50; C3 0.98 2.19 2.13; H4 1.66 1.67 2.82; C5 1.07 3.65 2.17; H6 1.86 4.01 2.83; C7 0.09 4.65 1.82; H8 0.21 5.62 2.31; C9 -1.56 4.25 2.06; O10 -2.05 4.04 3.11; Ir(s) -1.36 -0.94 0.10; Ir(s) 1.40 -0.93 0.10; Ir(s) -1.43 1.80 0.07; Ir(s) 1.53 1.81 0.06; Ir(s) 1.46 4.55 0.13; Ir(s) -1.46 4.55 0.19"}}, "run_times": ["a search for a fragment's poses with the learned potential PET-MAD (90 atoms): 1,007 s on 16 vCPUs (Intel Xeon).", "a search for a step's saddles with the learned potential PET-MAD (90 atoms): 1,486 s on 16 vCPUs (Intel Xeon).", "rev-vdW-DF2 search for a saddle and its ends in our DFT code, with the learned potential PET-MAD choosing the steps (90 atoms): 1,584 s on 16 vCPUs (Intel Xeon).", "rev-vdW-DF2 relaxation of a slab in our DFT code (80 atoms): 58 s on 16 vCPUs (Intel Xeon).", "rev-vdW-DF2 single point on a slab in our DFT code, with a search for lower electronic states, 3 runs (80 to 90 atoms): 29 to 641 s each on 16 vCPUs (AMD EPYC).", "r²SCAN+rVV10 single point on a slab in our DFT code, with a search for lower electronic states, 2 runs (80 to 90 atoms): 193 to 215 s each on 16 vCPUs (AMD EPYC).", "optB88-vdW single point on a slab in our DFT code, with a search for lower electronic states, 2 runs (80 to 90 atoms): 49 to 290 s each on 16 vCPUs (AMD EPYC, Intel Xeon).", "RPBE single point on a slab in our DFT code, with a search for lower electronic states, 2 runs (80 to 90 atoms): 56 to 261 s each on 16 vCPUs (AMD EPYC, Intel Xeon).", "searches for saddles and their ends with a learned potential, and not DFT (90 atoms): 23 s on one shared H100.", "rev-vdW-DF2 force constants of an adsorbate by finite differences in our DFT code, 2 runs (90 atoms): 607 to 669 s each on 16 vCPUs (AMD EPYC)."]}